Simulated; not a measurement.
{"formula": "LaPd3Se4", "space_group": "Pm-3n", "property": "optical response and colour of a metal", "method": {"name": "r²SCAN", "program": "dft", "known_error": "In our tests on 21 metals, its reflectance near 633 nm missed the measured one by 4 percentage points in the median, but by 19 to 28 in copper, TiN and AuAl₂, and in an earlier test by 38 in VN."}, "notes": ["The spectrum is that of independent particles, without local fields or spin–orbit coupling. The free electrons' damping isn't calculated, but taken as 0.1 eV. The transitions between bands are smeared by 0.1 eV, and their lifetimes, which would smooth peaks and dips, are left out.", "A reflectance is a flat surface's at normal incidence, and the colour is that of its mirror reflection in daylight. They and ε are means over polarisations. The film is free-standing and has that mean ε, and the sunlight is AM1.5G. The sphere is far smaller than the wavelength, and a value for a range is a mean over photon energy.", "r²SCAN misplaces the f levels of La, so the transitions from or to them are unreliable.", "The lowest plasmon is taken as the first energy at which ε₁ rises through zero with an ε₂ under 2, or under 5 if that zero is sharp. The strongest peak of energy loss can lie far higher. Over 8 eV ε₁ often grazes zero, so the plasmon can be many eV wide, and another zero could have counted. Its energy hasn't been tested against measurement."], "structure": {"cell": {"a": 7.079}, "sites": [["La", "2a", 0, 0, 0], ["Pd", "6c", 0.25, 0, 0.5], ["Se", "8e", 0.25, 0.25, 0.25]], "relaxed_in": "r²SCAN", "starting_structure": "a calculated one, made by putting other elements into a structure from the Materials Project or the Crystallography Open Database and relaxing it with the learned potential PET-OMat"}, "values": {"unscreened_plasma_energy_of_free_electrons_eV": 2.43, "lowest_plasmon_eV": 15.83, "interband_onset_eV": null, "reflectance_percent": {"450 nm": 38, "550 nm": 42, "633 nm": 41, "650 nm": 42}, "permittivity_at_633_nm": {"ε1": 6.8, "ε2": 13}, "interband_ε2": {"0.5 eV": 20, "0.75 eV": 7.4, "1 eV": 6.7, "1.25 eV": 7.1, "1.5 eV": 9.4, "2 eV": 13, "3 eV": 7.1, "5 eV": 7.5}, "colour_CIELAB": {"L*": 70, "a*": -1, "b*": 5, "C*": 5}, "sunlight_absorbed_by_an_opaque_piece_percent": 61, "daylight_through_a_10_nm_film_percent": 35, "absorption_of_a_small_sphere_in_water_um2_per_um3": {"400 to 700 nm": 18, "700 to 1350 nm": 5.1}, "mean_interband_ε2_from_800_to_2500_nm": 8.8}, "ground_state": {"method": "r²SCAN", "program": "dft", "energy_above_hull_meV_per_atom": 0, "magnetic_order": "none"}, "notes_on_the_results": {"notes": ["The mean ε₁ first rises through zero at 0.81 eV, but with an ε₂ of 7.5 that is too damped to count as a plasmon. The lowest zero that is sharp, or has little loss, is the plasmon at 15.83 eV.", "Up to 8 eV, the mean ε₂ of the transitions between bands has local peaks of 14 at 1.8 eV and 11 at 4.6 eV. It is already over 1 at 0.3 eV, the lowest energy that is looked at, so no onset is given. A clear window, in which it stays under 1 just above the plasmon, is looked for only where the plasmon lies under 5 eV.", "Between 0.5 and 5 eV, a small sphere of it in water absorbs with its most prominent peak at 3.03 eV, where its cross-section for each volume is 29 μm² per μm³ and ε is 1.9 + 6.9i. By 5 eV that cross-section has risen further, to 61. The sphere's plasmon needs ε₁ near −3.5 and a small ε₂."]}, "run_times": {"this_property": ["r²SCAN single point with independent-particle optics (16 atoms, 256 k-points, 284 bands, k·p interpolation between the k-points): 4.9 min on 4 vCPUs (Intel Xeon)."]}}